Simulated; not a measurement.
{"material": "Pnma Ir₂Si(001) on Fd-3m LaPt₂(110)", "family": "joints between two conductors", "design": {"substrate": "LaPt2", "film": "Ir2Si", "fit": 1}, "method": "One abrupt interface between two stoichiometric slabs in vacuum, at 0 K, with the film strained to the substrate. Each crystal was relaxed beforehand in r²SCAN+rVV10 in VASP. The learned potential PET-MAD ranked its faces and endings, and with D3 chose the arrangement, and but for a ferromagnet set the film's thinning and inner displacements and each slab's far face, which DFT holds as they are. r²SCAN+rVV10 in our DFT code (PAW, 480 eV, dipole correction) relaxed up to 6 Å on each side of the interface, and the same atoms of each slab alone, for up to three pairs of endings. The values are those of the pair with the highest work of separation less what its two cuts cost in the potential.", "check_against_measurements": {"summary": "The works were compared with published values for 30 pairs. The 6 pairs of solid elements, whose values rest on estimated surface energies, were 0.27 J/m² off (root mean square), but the 24 of a metal on a carbide, nitride or boride, mostly measured as liquid drops and then raised by 28% (the median by which the solid metals' calculated surface energies exceed their liquids' measured surface tensions), were 1.3 J/m² too high on average, and their differences hardly beat predicting none (1.15 against 1.26 J/m²). The work functions of 41 faces, nearly all of elements, were 0.31 eV off, and 0.11 eV too low on average. Works between other compounds, and the distance, are unchecked. About a fifth of the library was added after this comparison: most of its magnets, ordered alloys and semimetals, every crystal of over 24 atoms, and those with Pr, Nd or a noble gas.", "properties": {"work of separation": {"bar": "missed, with an error in a change of 1.18 J/m², against a bar of 0.45 and 1.44 for predicting no change", "least_change_taken_as_resolved": "1.45 J/m²"}, "contact potential": {"bar": "missed, with an error in a change of 0.41 eV, against a bar of 0.30 and 0.82 for predicting no change", "least_change_taken_as_resolved": "0.45 eV"}}}, "known_limit": "Where a line on other endings gives only their values, their warnings weren't printed. Such an ending may have a field, charge in its bands, next to no gap or rearranged atoms, as about half of those in a test of junctions did.", "warnings": ["Nothing tests whether the two crystals would react, or whether this interface could be grown. Other faces, endings or oxygen contents can give very different values."], "substrate": {"formula": "LaPt2", "space_group": "Fd-3m", "lattice_lengths_A": [7.801, 7.801, 7.801], "face": "(110)", "cells_in_the_ending": 1, "outer_planes_before_relaxing": "Pt₂, La₂Pt₂ at 1.4 Å, Pt₂ at 2.8 Å", "bare_work_function_eV": 3.38}, "film": {"formula": "Ir2Si", "space_group": "Pnma", "lattice_lengths_A": [5.265, 3.976, 7.646], "face": "(001)", "cells_in_the_ending": 1, "outer_planes_before_relaxing": "IrSi, Ir at 1.0 Å, Ir at 1.7 Å, IrSi at 2.6 Å", "bare_work_function_eV": 5.06}, "fit": "2 cells of Ir₂Si(001) on 1 of LaPt₂(110), with [100] along [1-10], in 43.0 Å² and 78 atoms; the film is strained by +4.8% and −1.9% in the plane and −1.5% along its normal", "values": {"work_of_separation_J_per_m2": 3.6, "shortest_distance_across_A": 2.51, "contact_potential_eV": 1.67}, "standard_errors": {}, "definitions": {"work_of_separation_J_per_m2": "The energy to part the interface into two relaxed slabs, with the film still strained.", "shortest_distance_across_A": "The shortest distance between an atom of the substrate and one of the film.", "contact_potential_eV": "The film's work function less the substrate's, on the bare faces that join."}, "search": ["the learned potential PET-MAD, with D3's dispersion, relaxed 30 placings of 3 pairs of endings, and has a work of separation of 3.82 J/m² for this one", "LaPt₂ ends, before relaxing and in one cell of its face, in Pt₂, La₂Pt₂ at 1.4 Å, Pt₂ at 2.8 Å", "Ir₂Si ends, before relaxing and in one cell of its face, in IrSi, Ir at 1.0 Å, Ir at 1.7 Å, IrSi at 2.6 Å"], "other_endings": ["in the same DFT with LaPt₂ ending in Pt, La₂Pt₂ at 1.4 Å, Pt₂ at 2.8 Å, which ranks 0.31 J/m² behind: contact potential +1.31 eV and work of separation 3.23 J/m²", "in the same DFT with LaPt₂ ending in La₂Pt₂, Pt₂ at 1.4 Å, La₂Pt₂ at 2.8 Å, which ranks 0.45 J/m² behind: contact potential +2.32 eV and work of separation 3.15 J/m²"], "bonding": "shortest distance across 2.51 Å (Si–Pt, the film's atom first); contacts within 1.17 times their covalent radii and 0.7 Å of both atoms' shortest: Si–Pt 7.0 per nm² at 2.51–2.75 Å, Ir–Pt 18.6 per nm² at 2.59–2.98 Å, Ir–La 7.0 per nm² at 2.90–3.31 Å, Si–La 2.3 per nm² at 3.14 Å", "structure": {"cell_A": [[5.516, 0.0, 0.0], [0.0, 7.801, 0.0], [0.0, 0.0, 40.96]], "symbols": "La La Pt Pt Pt Pt La La Pt Pt Pt Pt La La Pt Pt Pt Pt La La Pt Pt Pt Pt La La Pt Pt Pt Pt Ir Si Ir Ir Si Ir Ir Si Ir Ir Si Ir Ir Si Ir Ir Si Ir Ir Si Ir Ir Si Ir Ir Si Ir Ir Si Ir Ir Si Ir Ir Si Ir Ir Si Ir Ir Si Ir Ir Si Ir Ir Si Ir", "substrate_atoms": 30, "positions_from_the_learned_potential_A": [[0.0, 2.16, 6.75], [2.75, 7.6, 6.76], [4.14, 4.87, 7.26], [1.38, 4.88, 7.26], [2.76, 2.64, 7.91], [5.52, 7.11, 7.91], [2.76, 5.9, 9.71], [0.01, 3.84, 9.71], [1.39, 0.97, 9.56], [4.14, 0.98, 9.56], [0.0, 6.85, 10.98], [2.76, 2.9, 10.98], [0.0, 1.95, 12.36], [2.76, 0.0, 12.36], [4.14, 4.88, 12.36], [1.38, 4.88, 12.36], [2.76, 2.93, 13.74], [0.0, 6.83, 13.74], [2.76, 5.93, 15.17], [5.51, 3.87, 15.17], [1.38, 0.98, 15.12], [4.14, 0.98, 15.12], [5.5, 6.89, 16.54], [2.77, 2.93, 16.39], [0.01, 2.14, 18.23], [2.77, 7.56, 18.22], [4.18, 4.82, 17.89], [1.41, 4.89, 17.74], [2.72, 2.76, 18.97], [5.47, 6.8, 19.31], [5.09, 6.66, 34.21], [2.0, 6.66, 34.03], [3.42, 0.81, 33.49], [0.82, 0.81, 32.72], [4.95, 6.66, 31.92], [2.49, 6.66, 31.65], [4.28, 0.81, 30.68], [1.82, 0.81, 30.4], [0.47, 6.66, 29.67], [3.25, 6.65, 28.94], [4.6, 0.81, 28.22], [1.53, 0.81, 27.98], [5.28, 6.66, 26.89], [2.21, 6.66, 26.65], [3.55, 0.81, 25.93], [0.82, 0.82, 25.21], [4.99, 6.66, 24.46], [2.51, 6.65, 24.2], [4.31, 0.81, 23.23], [1.82, 0.82, 22.97], [0.51, 6.68, 22.12], [3.3, 6.62, 21.38], [4.69, 0.75, 20.87], [1.61, 0.88, 20.59], [5.09, 2.76, 34.21], [2.0, 2.76, 34.03], [3.42, 4.71, 33.49], [0.82, 4.71, 32.72], [4.95, 2.76, 31.92], [2.49, 2.76, 31.65], [4.28, 4.71, 30.68], [1.82, 4.71, 30.4], [0.47, 2.76, 29.67], [3.25, 2.75, 28.94], [4.6, 4.71, 28.22], [1.53, 4.71, 27.98], [5.28, 2.76, 26.89], [2.21, 2.76, 26.65], [3.55, 4.71, 25.93], [0.81, 4.71, 25.19], [4.99, 2.77, 24.45], [2.53, 2.77, 24.2], [4.3, 4.72, 23.18], [1.85, 4.71, 22.9], [0.46, 2.79, 22.14], [3.38, 2.76, 21.45], [4.62, 4.71, 20.65], [1.53, 4.69, 20.52]], "relaxed_positions_A": [[0.0, 2.16, 6.75], [2.75, 7.6, 6.76], [4.14, 4.87, 7.26], [1.38, 4.88, 7.26], [2.76, 2.64, 7.91], [5.52, 7.11, 7.91], [2.76, 5.9, 9.71], [0.01, 3.84, 9.71], [1.39, 0.97, 9.56], [4.14, 0.98, 9.56], [0.0, 6.85, 10.98], [2.76, 2.9, 10.98], [0.0, 1.95, 12.36], [2.76, 0.0, 12.36], [4.14, 4.88, 12.36], [1.38, 4.88, 12.36], [2.76, 2.93, 13.74], [0.0, 6.83, 13.74], [2.75, 5.93, 15.16], [5.5, 3.88, 15.15], [1.36, 0.98, 15.11], [4.13, 0.98, 15.11], [5.49, 6.85, 16.52], [2.76, 2.95, 16.37], [-0.03, 2.06, 18.11], [2.76, 7.52, 18.21], [4.17, 4.78, 17.94], [1.4, 4.86, 17.76], [2.65, 2.76, 18.97], [5.49, 6.79, 19.29], [5.12, 6.67, 34.23], [2.03, 6.68, 34.05], [3.45, 0.82, 33.52], [0.85, 0.82, 32.74], [4.97, 6.67, 31.94], [2.51, 6.67, 31.67], [4.3, 0.82, 30.7], [1.84, 0.82, 30.42], [0.49, 6.67, 29.69], [3.28, 6.67, 28.96], [4.62, 0.83, 28.24], [1.55, 0.82, 28.0], [5.3, 6.68, 26.91], [2.23, 6.67, 26.67], [3.57, 0.83, 25.95], [0.83, 0.82, 25.22], [5.0, 6.66, 24.47], [2.53, 6.67, 24.23], [4.34, 0.82, 23.23], [1.87, 0.83, 22.96], [0.56, 6.68, 22.16], [3.34, 6.64, 21.35], [4.71, 0.78, 20.87], [1.59, 0.87, 20.59], [5.12, 2.77, 34.23], [2.03, 2.78, 34.05], [3.45, 4.72, 33.52], [0.85, 4.72, 32.74], [4.97, 2.77, 31.94], [2.51, 2.77, 31.67], [4.3, 4.72, 30.7], [1.84, 4.72, 30.42], [0.49, 2.77, 29.69], [3.28, 2.77, 28.96], [4.62, 4.73, 28.24], [1.55, 4.72, 28.0], [5.3, 2.78, 26.91], [2.23, 2.77, 26.67], [3.57, 4.73, 25.95], [0.83, 4.73, 25.2], [4.99, 2.79, 24.48], [2.54, 2.78, 24.24], [4.32, 4.74, 23.17], [1.9, 4.73, 22.89], [0.52, 2.8, 22.19], [3.39, 2.76, 21.45], [4.64, 4.71, 20.65], [1.54, 4.7, 20.53]], "largest_force_eV_per_A": 0.048}, "run_times": ["structure search with the learned potential PET-MAD and D3 (78 atoms): 196 s on 16 vCPUs (AMD EPYC).", "r²SCAN+rVV10 relaxation of a slab in our DFT code, 7 runs (30 to 78 atoms): 39 to 173 s each on 16 vCPUs (AMD EPYC).", "r²SCAN+rVV10 single point of a slab in our DFT code, 6 runs (30 to 78 atoms): 39 to 297 s each on 16 vCPUs (AMD EPYC, Intel Xeon).", "r²SCAN+rVV10 single point of a slab in our DFT code (30 atoms): 207 s on 16 vCPUs (Intel Xeon)."]}